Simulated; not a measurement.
{"material": "Ruddlesden–Popper Sr₄Ti₃O₁₀ with 2 Ca for Sr in 2 formula units, in the lowest arrangement found, stress-free", "wanted": "its permittivity, soft modes and gap, as a capacitor's dielectric", "series": ["Ruddlesden–Popper Sr₄Ti₃O₁₀ with 2 M for Sr in 2 formula units, in the lowest arrangement found, stress-free: M changes", "Ruddlesden–Popper Sr₄Ti₃O₁₀ with n times 1 Ca for Sr, in the lowest arrangement found, stress-free: the share changes"], "method": "Plane-wave PAW DFT in VASP 6.6.1 (a patched build, r10), at 0 K and without spin, in a neutral periodic cell, Sr₆Ca₂Ti₆O₂₀. It has a cutoff of 600 eV, mostly the GW potentials, a correction for Pulay stress, and 16 k-points, moved a quarter of a step off Γ. The learned potential PET-MAD relaxed all 10 distinct arrangements of the added and missing atoms. It then searched for distortions from 214 shaken starts, and PBEsol relaxed its lowest 6 minima and went on from the lowest. The arrangements had two searches, of which the second and longer favoured symmetric ones, and replaced the first only if PBEsol put it 3 meV per formula unit lower. As the cell repeats, its added Ca atoms form endless sheets of sites under 4 Å apart. Each functional relaxed the atoms and the lattice itself, and went on downhill wherever a vibration at Γ was unstable, alone or with a strain, whose stiffness was taken from the learned potential. So only distortions with this cell's period were tried. Force constants are by central differences: along all 99 directions in PBEsol, and along the soft and polar ones (19 in r²SCAN+rVV10 and 23 in the LDA) in the others, with PBEsol's between the rest. Optical permittivities and Born charges are by perturbation theory, which VASP doesn't have for meta-GGAs. So each permittivity that is labelled r²SCAN+rVV10 has that functional's structure and forces, but PBEsol's optical part and Born charges on that structure. For fields of 1 MV/cm, the atoms are relaxed at fixed strain under the field's forces on their zero-field Born charges, with the symmetry that the field leaves. Gaps are on a finer mesh through Γ. A hybrid's is for the r²SCAN+rVV10 structure, as PBEsol's gap there plus the hybrid's change from it on a coarse mesh. The dielectric-dependent hybrid is PBE0 with its share of exact exchange set to 1 over PBEsol's mean optical permittivity there.", "definitions": "Permittivities are relative and at fixed strain, for one domain with classical ions at 0 K, and have no part from moving walls, hopping defects or carriers. a, b and c are the conventional axes of the ideal Ruddlesden–Popper structure, as this cell deforms them. Where it shears them, values along a, b and c are along the three perpendicular directions that lie nearest to them. A mean is a third of the trace. A numerical range is for every force constant being 0.1 eV/Å² stiffer or softer, and a permittivity is given as over a value where a direction that carries a dipole is too flat to resolve. The permittivity between two fields is the change in electric displacement over the change in field, each applied to the relaxed cell. An axis's soft mode is the lowest transverse vibration that gives at least a tenth of the ions' permittivity along it, or else the one that gives most. Where several give about a tenth, a slight change in the forces can change which that is. A negative frequency is an imaginary one. A polar distortion is one that allows a polarisation which the ions on their ideal sites wouldn't, and may be only a dopant's off-centring. Shifts are from the nearest ideal sites, less the anions' mean shift. Their polarisation has no part from the electrons, and includes that of the atoms that move around a dopant or vacancy, which isn't ferroelectricity. Space groups hold within 0.012 Å, and coordinations are Hoppe's effective ones. A cell's framework is the bonds of the cations on Ti's sites, up to 1.3 times each one's mean length. The cell counts as its phase while it keeps most of the ideal framework's bonds, gains few others, and keeps roughly its shape, so it may be tilted, distorted, or rebuilt around a dopant.", "known_errors": ["Against measurements, where the first method is judged by marks that were set beforehand. In these checks alone, a cell with any polar distortion counts as having a 1/ε of 0, since none of the measured crystals is ferroelectric.", "1/ε of titanates and KTaO₃ at room temperature, in r²SCAN+rVV10, PBEsol and the LDA: 5 values are off by a mean 46%, 61% and 32%, or with signs −43%, −61% and −12% (mark 20%). That misses. Scored again afterwards, with each polar cell's own permittivity: 5 values are off by a mean 36%, 42% and 32%, or with signs −33%, −41% and −12%.", "1/ε of rutile, titanates and BaZrO₃ under 50 K, in r²SCAN+rVV10, PBEsol and the LDA: 6 values are off by a mean 32%, 49% and 31%, or with signs −27%, −49% and −2.7% (mark 20%). That misses.", "1/ε between undoped oxides or their axes, in r²SCAN+rVV10, PBEsol and the LDA: 20 changes are off by 23%, 24% and 26% of their mean size (mark 50%); the sign is right in 20, 20 and 20 of 20 (mark 80%). That passes. Scored again afterwards, with each polar cell's own permittivity: 20 changes are off by 24%, 26% and 26% of their mean size; the sign is right in 20, 19 and 20 of 20.", "1/ε with doping or alloying, in rutile, perovskites and MgO, where Al in rutile has only a sign, in r²SCAN+rVV10, PBEsol and the LDA: 7 changes are off by 132%, 122% and 136% of their mean size (mark 50%); the sign is right in 8, 5 and 7 of 10 (mark 80%). That misses. Scored again afterwards, with each polar cell's own permittivity: 7 changes are off by 62%, 72% and 63% of their mean size; the sign is right in 8, 6 and 7 of 10.", "Whether a crystal, alloy or strained film is ferroelectric when cold, in r²SCAN+rVV10, PBEsol and the LDA: it's right in 17, 15 and 17 of 19 (mark 80%). That passes.", "SrTiO₃'s permittivity between ±1 MV/cm at room temperature, from a fit that is probably extrapolated, and which of two directions in rutile a field lowers more, in r²SCAN+rVV10, PBEsol and the LDA: 1 value is off by 39%, 54% and 17%, or with signs 39%, 54% and 17% (mark 30%); the sign is right in 1, 1 and 1 of 1 (mark 100%). That misses.", "Undoped oxides' soft modes at room temperature, in r²SCAN+rVV10, PBEsol and the LDA: 11 values are off by a mean 17%, 27% and 15%, or with signs −14%, −27% and −9% (mark 15%). That misses.", "Undoped oxides' lattice constants at room temperature, in r²SCAN+rVV10, PBEsol and the LDA: 12 values are off by a mean 0.2%, 0.3% and 1.2%, or with signs −0.2%, −0.3% and −1.2% (mark 0.5%). That passes.", "Undoped oxides' optical permittivity, which for the first method is PBEsol's on its structure, in r²SCAN+rVV10, PBEsol and the LDA: 7 values are off by a mean 15%, 16% and 15%, or with signs 15%, 16% and 15% (mark 10%). That misses.", "Undoped oxides' gaps, mostly optical ones, in HSE06, the dielectric-dependent hybrid, r²SCAN+rVV10, PBEsol and the LDA: 18 values are off by a mean 8%, 6%, 29%, 42% and 40%, or with signs −2.6%, 3.0%, −29%, −42% and −40% (mark 10%); 11 changes are off by 38%, 20%, 38%, 48% and 43% of their mean size (mark 50%); the sign is right in 10, 11, 10, 9 and 10 of 11 (mark 80%). That passes.", "A ferroelectric cell's permittivity is that of one frozen domain. So a dopant or strain that makes it more polar can lower it here, and yet raise it at room temperature, by bringing the Curie point nearer. No such permittivity has a check against measurements.", "A finer k-mesh moved a soft mode's force constant by up to 0.1 eV/Å² in rutile, anatase and SrTiO₃, which is about 3% of a permittivity of 100, and 30% of one of 1,000. Equivalent axes can differ by as much. Four cases were repeated whole on finer meshes, which moved their gaps by under 1%.", "In the first 63 repeats in Quantum ESPRESSO, with other potentials, PBEsol's 1/ε differed by a median 3%. Soft crystals differed more: KTaO₃'s permittivity was about 330 here and 2,500 there, and BaO's 109 and 75.", "A doped cell is one arrangement, and not an average over them. So the arrangement, and the cell's shape, can decide the sign of a change, and of a trend with the share.", "The learned potential slightly favours polar forms. Of the first 135 cells that were searched again from another seed, two ended lower, by 1 and 4 meV per formula unit. "], "doubts": ["Some of these results are doubtful; see the notes after them."], "static_permittivity_along_a_b_c": {"r²SCAN+rVV10": [146, 146, 38.3], "PBEsol": [199, 199, 39.4], "LDA": [109, 109, 35.0]}, "mean_static_permittivity": {"r²SCAN+rVV10": 110, "PBEsol": 146, "LDA": 84.5}, "principal_static_permittivities": {"r²SCAN+rVV10": [38.3, 138, 154], "PBEsol": [39.3, 170, 229], "LDA": [34.9, 99.4, 119]}, "optical_permittivity_along_a_b_c": {"PBEsol on the r²SCAN+rVV10 structure": [5.69, 5.69, 5.5], "PBEsol": [5.66, 5.66, 5.49], "LDA": [5.7, 5.7, 5.52]}, "along b (the most polarisable axis in PBEsol)": {"static_permittivity's_numerical_range": {"r²SCAN+rVV10": [136, 157], "PBEsol": [179, 225], "LDA": [104, 115]}, "permittivity_between_fields_of_±1_MV_per_cm": {"r²SCAN+rVV10": 115, "PBEsol": 124, "LDA": 95.7}, "polarisation_gained_in_each_field_uC_per_cm2": {"r²SCAN+rVV10": [10.9, 9.32], "PBEsol": [11.57, 10.16], "LDA": [8.7, 8.08]}, "energy_stored_in_each_field_J_per_cm3": {"r²SCAN+rVV10": [5.1, 4.11], "PBEsol": [4.93, 4.2], "LDA": [4.16, 3.75]}}, "soft_mode_along_a_b_c_per_cm": {"r²SCAN+rVV10": [88, 88, 224], "PBEsol": [65, 65, 180], "LDA": [136, 136, 263]}, "its_share_of_the_ions'_permittivity": {"r²SCAN+rVV10": [0.13, 0.13, 0.13], "PBEsol": [0.31, 0.31, 0.1], "LDA": [0.12, 0.12, 0.14]}, "the_cell's_lowest_and_highest_optical_vibration_per_cm": {"PBEsol": [55, 811]}, "gap_eV": {"r²SCAN+rVV10": 2.3, "PBEsol": 1.91, "LDA": 1.91, "HSE06": 3.44, "dielectric-dependent hybrid": 3.51}, "dielectric-dependent_hybrid's_share_of_exact_exchange": 0.178, "space_group": {"r²SCAN+rVV10": "Pc, with a polar distortion", "PBEsol": "Pc, with a polar distortion", "LDA": "Pc, with a polar distortion"}, "a_b_c_A": {"r²SCAN+rVV10": [3.888, 3.888, 27.651], "PBEsol": [3.887, 3.887, 27.536], "LDA": [3.851, 3.851, 27.264]}, "angles_deg": {"r²SCAN+rVV10": [89.7, 89.7, 90.1], "PBEsol": [89.7, 89.7, 90.1], "LDA": [89.6, 89.6, 90.2]}, "volume_per_formula_unit_A3": {"r²SCAN+rVV10": 209.02, "PBEsol": 208.05, "LDA": 202.11}, "mean_polar_shift_of_Ti_along_a_b_c_A": {"r²SCAN+rVV10": [-0.027, -0.027, -0.007], "PBEsol": [-0.033, -0.033, -0.005], "LDA": [-0.028, -0.028, -0.005]}, "polarisation_of_the_ions'_shifts_by_formal_charges_uC_per_cm2": {"r²SCAN+rVV10": 6.9, "PBEsol": 8.4, "LDA": 7.7}, "mean_angle_at_the_anions_that_join_octahedra_deg": {"r²SCAN+rVV10": 171.2, "PBEsol": 169.7, "LDA": 169.3}, "what_explains_them_in_r²SCAN+rVV10": {"by_element": {"Ca": {"mean_bond_A": 2.455, "shortest_bond_A": 2.349, "coordination": 6.5, "largest_shift_A": 0.19, "mean_PBEsol_born_charge_along_a_b_c_e": [2.33, 2.33, 3.07]}, "Sr": {"mean_bond_A": 2.692, "shortest_bond_A": 2.385, "coordination": 10.3, "largest_shift_A": 0.09, "mean_PBEsol_born_charge_along_a_b_c_e": [2.49, 2.49, 2.51]}, "Ti": {"mean_bond_A": 1.951, "shortest_bond_A": 1.897, "coordination": 5.9, "largest_shift_A": 0.14, "mean_PBEsol_born_charge_along_a_b_c_e": [6.95, 6.95, 6.16]}, "O": {"largest_shift_A": 0.35, "mean_PBEsol_born_charge_along_a_b_c_e": [-3.06, -3.06, -2.91]}}, "framework's_bonds": {"ideal": 36, "lost": 0, "new": 0}, "valence_edge": {"over_the_mean_potential_at_the_oxygen_cores_eV": 122.07, "elements'_shares": {"O": 0.98}}, "conduction_edge": {"over_the_mean_potential_at_the_oxygen_cores_eV": 124.37, "elements'_shares": {"Ti": 0.95}}}, "changes": {"from": "Ruddlesden–Popper Sr₄Ti₃O₁₀, stress-free", "1000 over the mean static permittivity": {"r²SCAN+rVV10": 3.7, "PBEsol": 4.9, "LDA": 5.1, "methods_agree_on_the_sign": "yes"}, "the permittivity between fields of ±1 MV/cm along the most polarisable axis": {"r²SCAN+rVV10": -32.0, "PBEsol": -48.0, "LDA": -39.3, "methods_agree_on_the_sign": "yes"}, "the gap, in eV": {"r²SCAN+rVV10": 0.03, "PBEsol": 0.04, "LDA": 0.03, "HSE06": 0.04, "dielectric-dependent hybrid": 0.06, "methods_agree_on_the_sign": "yes"}}, "r²SCAN+rVV10_structure": {"cell_A": [[3.884, 3.884, 0.019], [3.893, -3.893, 0.0], [-1.976, -1.976, -13.835]], "fractional_positions": {"Ca": "0.1768 0.5166 0.4052; 0.6768 0.9834 0.4052", "Sr": "0.0731 0.5009 0.1383; 0.2908 0.0027 0.5911; 0.5731 0.9991 0.1383; 0.4317 0.9993 0.8611; 0.7908 0.4973 0.5911; 0.9317 0.5007 0.8611", "Ti": "0.3559 0.5001 0.7160; 0.1323 0.9985 0.2854; 0.8559 0.9999 0.7160; 0.0027 0.0014 0.0006; 0.6323 0.5015 0.2854; 0.5027 0.4986 0.0006", "O": "0.1092 0.2508 0.7240; 0.1048 0.7501 0.7138; 0.2839 0.4816 0.5744; 0.4298 0.5213 0.8593; 0.3754 0.2782 0.2967; 0.6092 0.2492 0.7240; 0.2361 0.9467 0.4206; 0.7839 0.0184 0.5744; 0.0749 0.0323 0.1416; 0.9298 0.9787 0.8593; 0.2551 0.2439 0.9929; 0.4164 0.7737 0.2715; 0.6048 0.7499 0.7138; 0.2509 0.7444 0.0075; 0.9164 0.7263 0.2715; 0.8754 0.2218 0.2967; 0.7361 0.5533 0.4206; 0.5749 0.4677 0.1416; 0.7509 0.7556 0.0075; 0.7551 0.2561 0.9929"}}, "notes_on_the_results": {"doubts": ["In r²SCAN+rVV10, PBEsol and the LDA the cell is polar, so its permittivity may be a frozen ferroelectric's, and far from that at room temperature."]}, "run_times": ["a search with the learned potential PET-MAD (34 atoms): 167 s on 16 vCPUs (Intel Xeon).", "a search with the learned potential PET-MAD (34 atoms): 403 s on 32 vCPUs (AMD EPYC).", "PBEsol relaxation in VASP, 7 runs (34 atoms): 425 to 639 s each on 32 vCPUs (AMD EPYC, Intel Xeon).", "PBEsol forces on displaced atoms in VASP, 9 runs (34 atoms): 823 to 2,501 s each on 32 vCPUs (AMD EPYC, Intel Xeon).", "r²SCAN+rVV10 relaxation in VASP (34 atoms): 1,946 s on 32 vCPUs (AMD EPYC).", "PBEsol permittivity and Born charges by perturbation theory in VASP, 2 runs (34 atoms): 2,572 to 4,312 s each on 32 vCPUs (AMD EPYC, Intel Xeon).", "r²SCAN+rVV10 forces on displaced atoms in VASP, 9 runs (34 atoms): 476 to 1,080 s each on 32 vCPUs (AMD EPYC, Intel Xeon).", "r²SCAN+rVV10 relaxation under constant forces in VASP, 4 runs (34 atoms): 1,032 to 1,790 s each on 32 vCPUs (AMD EPYC).", "r²SCAN+rVV10 levels on a fine mesh in VASP (34 atoms): 317 s on 32 vCPUs (AMD EPYC).", "PBEsol relaxation under constant forces in VASP, 2 runs (34 atoms): 590 to 743 s each on 32 vCPUs (AMD EPYC).", "PBEsol levels on a fine mesh in VASP, 2 runs (34 atoms): 144 to 568 s each on 32 vCPUs (AMD EPYC, Intel Xeon).", "LDA relaxation in VASP (34 atoms): 517 s on 32 vCPUs (AMD EPYC).", "LDA forces on displaced atoms in VASP, 5 runs (34 atoms): 217 to 1,563 s each on 32 vCPUs (AMD EPYC, Intel Xeon).", "LDA permittivity and Born charges by perturbation theory in VASP (34 atoms): 1,406 s on 32 vCPUs (AMD EPYC).", "LDA relaxation under constant forces in VASP, 2 runs (34 atoms): 385 to 529 s each on 32 vCPUs (AMD EPYC, Intel Xeon).", "LDA levels on a fine mesh in VASP (34 atoms): 228 s on 32 vCPUs (AMD EPYC).", "HSE06 single point in VASP (34 atoms): 1,209 s on 32 vCPUs (AMD EPYC).", "dielectric-dependent hybrid single point in VASP (34 atoms): 932 s on 32 vCPUs (AMD EPYC)."]}